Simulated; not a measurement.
{"formula": "ScTa2C2", "space_group": "C2/c", "property": "optical response and colour of a metal", "method": {"name": "r²SCAN", "program": "dft", "known_error": "In our tests on 21 metals, its reflectance near 633 nm missed the measured one by 4 percentage points in the median, but by 19 to 28 in copper, TiN and AuAl₂, and in an earlier test by 38 in VN."}, "notes": ["The spectrum is that of independent particles, without local fields or spin–orbit coupling. The free electrons' damping isn't calculated, but taken as 0.1 eV. The transitions between bands are smeared by 0.1 eV, and their lifetimes, which would smooth peaks and dips, are left out.", "A reflectance is a flat surface's at normal incidence, and the colour is that of its mirror reflection in daylight. They and ε are means over polarisations. The film is free-standing and has that mean ε, and the sunlight is AM1.5G. The sphere is far smaller than the wavelength, and a value for a range is a mean over photon energy.", "The lowest plasmon is taken as the first energy at which ε₁ rises through zero with an ε₂ under 2, or under 5 if that zero is sharp. The strongest peak of energy loss can lie far higher. Over 8 eV ε₁ often grazes zero, so the plasmon can be many eV wide, and another zero could have counted. Its energy hasn't been tested against measurement."], "structure": {"cell": {"a": 5.529, "b": 9.469, "c": 5.535, "beta": 110.41}, "sites": [["Sc", "4e", 0, 0.082, 0.25], ["Ta", "4e", 0, 0.4387, 0.25], ["Ta", "4e", 0, 0.7563, 0.25], ["C", "8f", 0.2397, 0.4129, 0.0017]], "relaxed_in": "r²SCAN", "starting_structure": "a calculated one from the Alexandria database"}, "values": {"unscreened_plasma_energy_of_free_electrons_eV": 3.25, "least_unscreened_plasma_energy_over_polarisations_eV": 2.65, "polarisation_of_plasmon_and_onset": "in the direction in which the crystal conducts best", "lowest_plasmon_eV": 21.2, "interband_onset_eV": null, "reflectance_percent": {"450 nm": 41, "550 nm": 46, "633 nm": 51, "650 nm": 52}, "permittivity_at_633_nm": {"ε1": -0.34, "ε2": 17}, "interband_ε2": {"0.5 eV": 54, "0.75 eV": 53, "1 eV": 33, "1.25 eV": 23, "1.5 eV": 20, "2 eV": 16, "3 eV": 11, "5 eV": 8.7}, "plasmonic_quality_−ε1/ε2_at_633_nm": 0.02, "colour_CIELAB": {"L*": 74, "a*": 2, "b*": 6, "C*": 6}, "sunlight_absorbed_by_an_opaque_piece_percent": 46, "daylight_through_a_10_nm_film_percent": 32, "width_of_hyperbolic_range_eV": 0.0, "absorption_of_a_small_sphere_in_water_um2_per_um3": {"400 to 700 nm": 17, "700 to 1350 nm": 6.2}, "mean_interband_ε2_from_800_to_2500_nm": 35}, "ground_state": {"method": "r²SCAN", "program": "dft", "energy_above_hull_meV_per_atom": 79, "magnetic_order": "none"}, "notes_on_the_results": {"notes": ["The free electrons' plasma energy is 3.25 eV (4.1 at 49° from c, 2.7 along b and 2.7 at 29° from a). The plasmon is given for light polarised in the direction in which the crystal conducts best. That polarisation's ε₁ first rises through zero at 2.65 eV, but with an ε₂ of 12 that is too damped to count as a plasmon. The lowest zero that is sharp, or has little loss, is the plasmon at 21.20 eV.", "For light polarised in the direction in which the crystal conducts best, the ε₂ of the transitions between bands is already over 1 at 0.3 eV, the lowest energy that is looked at, so no onset is given. A clear window, in which it stays under 1 just above the plasmon, is looked for only where the plasmon lies under 5 eV.", "At 633 nm, by axis, ε is −1.7 + 16i at 49° from c, −0.16 + 19i along b and 0.81 + 16i at 29° from a. Depending on the polarisation, the reflectance runs from 49 to 53%, a contrast of 4 points.", "The absorption of a small sphere of it in water has no strong, clear peak between 0.5 and 5 eV, but rises to 42 μm² per μm³ by 5 eV. The sphere's plasmon needs ε₁ near −3.5 and a small ε₂.", "From 1.10 eV to 2.96 eV, ε₁ is negative for one polarisation and positive for another, and that is the widest of several such stretches. But to count as hyperbolic it has to be larger in size than ε₂ in both, and no such range is 0.05 eV wide. Within that stretch it comes nearest at 1.29 eV, where ε is −11 + 20i at 47° from c and 4.8 + 22i at 27° from a."]}, "run_times": {"this_property": ["r²SCAN single point with independent-particle optics (10 atoms, 8×8×8 k-mesh, 120 bands, k·p interpolation between the k-points): 31 s on 16 vCPUs (AMD EPYC)."]}}